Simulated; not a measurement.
{"formula": "NaPb2MoF8", "space_group": "P2/m", "property": "electric field gradients and quadrupole couplings", "method": {"name": "r²SCAN+U (U = 2.7 eV on Mo)", "program": "dft", "known_error": "In our tests on 74 crystals, none a known magnet or with a U, 83 quadrupole couplings lay typically 10% from the measured ones, but small ones can be far off, and in four salts with nearly degenerate d orbitals Fe's Mössbauer splittings were mostly 1.6 to 3 times too large."}, "notes": ["The gradients are for atoms at rest. Vzz is the tensor's principal value of largest size. A coupling is the size of eQVzz/h, for the isotope's tabulated quadrupole moment Q (Stone, IAEA, INDC(NDS)-0833, 2021). A site's number counts its element's sites in the structure's order.", "Spin–orbit coupling is left out, which can move the gradients at and beside Pb. In our tests it moved some heavy elements' by next to nothing, and Bi's in Bi₂Se₃ by over half.", "We haven't compared a gradient at Pb with measurement, so the known error doesn't cover it.", "The gradients are those of the magnetic state, whose order, uneven filling of the orbitals or slight distortion can give a site a gradient or an asymmetry that the structure's symmetry forbids. Where it makes a site's atoms differ, the largest is given. An NQR line leaves out the hyperfine field of that order, which would split it.", "The remaining notes are on the crystal's structure and ground state.", "The gap in r²SCAN+U may be too narrow, but a U on Mo or W can also open a gap in a crystal that is really a metal.", "r²SCAN+U can choose the wrong magnetic order, or give one to a crystal that really has none."], "values": {"sites": {"Na": {"Vzz_1e21_V_per_m2": -1.96, "asymmetry": 0.43, "Vzz_axis": "towards a neighbouring F", "isotope": "23Na", "quadrupole_coupling_size_MHz": 4.93, "highest_NQR_line_MHz": 2.54}, "Pb": {"Vzz_1e21_V_per_m2": 16.8, "asymmetry": 0.74}, "Mo": {"Vzz_1e21_V_per_m2": -4.09, "asymmetry": 0.75, "isotope": "95Mo", "quadrupole_coupling_size_MHz": 2.17, "highest_NQR_line_MHz": 0.6}, "F1": {"Vzz_1e21_V_per_m2": 2.45, "asymmetry": 0.39}, "F2": {"Vzz_1e21_V_per_m2": 6.8, "asymmetry": 0.31}, "F3": {"Vzz_1e21_V_per_m2": 7.1, "asymmetry": 0.22}}}, "structure": {"cell": {"a": 4.346, "b": 7.735, "c": 5.638, "beta": 95.47}, "sites": [["Na", "1a", 0, 0, 0], ["Pb", "2l", 0.5, 0.2476, 0.5], ["Mo", "1b", 0, 0.5, 0], ["F", "2m", 0.4288, 0, 0.25], ["F", "2n", 0.4141, 0.5, 0.2115], ["F", "4o", 0.0597, 0.29, 0.7706]], "relaxed_in": "r²SCAN+U (U = 2.7 eV on Mo)", "starting_structure": "a calculated one from the Alexandria database"}, "ground_state": {"method": "r²SCAN+U", "program": "dft", "energy_above_hull_meV_per_atom": 44, "magnetic_order": "antiferromagnetic"}, "run_times": {"this_property": ["r²SCAN+U single point with electric field gradients (24 atoms, 105 k-points, spin-polarised): 20 s on 16 vCPUs (Intel Xeon)."]}}